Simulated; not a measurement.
{"formula": "CrB4", "space_group": "Pnnm", "property": "vacancy", "of": {"defect": "B vacancy", "site": ["B", "4g", 0.2256, 0.6804, 0], "charge": 0}, "method": {"name": "r²SCAN supercell, relaxed in a fixed cell", "program": "dft", "known_error": "In 25 pure metals the vacancy's energy was 0.3 eV from the measured one on average and up to 1.1 eV off; no alloy or metallic compound was checked, and of magnetic compounds only two oxides, whose O vacancies were 0.3 and 0.9 eV too high."}, "notes": ["It is in a supercell of 80 atoms that repeats every 9.2 Å.", "In the compound the chemical potential of B is at most its element's, and wherever it is lower, the vacancy costs less by as much.", "An element's sites are numbered in the order in which the structure lists them."], "structure": {"cell": {"a": 4.705, "b": 5.445, "c": 2.846}, "sites": [["Cr", "2a", 0, 0, 0], ["B", "4g", 0.1633, 0.3683, 0], ["B", "4g", 0.2256, 0.6804, 0]], "relaxed_in": "r²SCAN", "starting_structure": "a calculated one from the Materials Project"}, "values": {"formation_energy_with_its_atom_put_in_its_element_eV": 2.53, "the_same_with_no_atom_moved_eV": 2.88, "element_as": "α-rhombohedral B (space group R-3m)", "change_of_net_moment_muB": 0.0}, "ground_state": {"method": "r²SCAN", "program": "dft", "energy_above_hull_meV_per_atom": 0, "magnetic_order": "none"}, "notes_on_the_results": {"notes": ["Of the sites that DFT relaxed, the cheapest is B2.", "Relaxing moves the nearest atoms: 4 B by 0.02 Å outwards on average; 1 Cr by 0.01 Å outwards.", "A learned potential (PET-OMat) gave DFT its first guesses, and found no other low minimum by pushing the atoms around this vacancy. Also relaxed: B1, 0.76 eV higher (its largest move is B's 0.14 Å)."]}, "run_times": {"this_property": ["The learned potential PET-OMat, relaxations of a supercell with a vacancy (79 atoms, 2 defect positions): 36 s on 16 vCPUs (AMD EPYC).", "r²SCAN relaxation in a fixed cell, 3 runs (3×3×3 k-mesh): from 68 s (80 atoms, 4 steps) to 2.8 min (79 atoms, 5 steps) on 16 vCPUs, summing to 6.3 min.", "r²SCAN single point, 8 runs: from 4 s (10 atoms, 2,048 k-points) to 4.2 min (79 atoms, 256 k-points) on 16 vCPUs, summing to 16 min.", "r²SCAN single point (10 atoms, 216 k-points): 2 s on 4 vCPUs (AMD EPYC).", "Together these used 6.0 vCPU-hours.", "Its runs, timed or not, include those on the perfect crystal, but not any shared ones behind its element's energy."]}}